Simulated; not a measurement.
{"formula": "Pr6Fe13Sn", "space_group": "I4/mcm", "property": "relaxed structure and formation energy", "method": {"name": "r²SCAN", "program": "our DFT code", "known_error": "On magnetic metals in our tests, it missed measured formation enthalpies by 0.08 eV per atom and volumes by 2% on average. Its competing phases and elements may have used any of our builds. Put on one zero, their energies agreed within 0.13 meV per atom in nine of ten, but about one magnetic run in fifty ended in another state."}, "notes": ["A learned potential took the relaxation's first steps, and DFT finished it. No distortion of lower symmetry was looked for, except any that an order of spins or orbitals brings, so the crystal may be unstable against one.", "The hull is built from a list of measured and predicted phases of these elements, in the same method. Most of those were relaxed by a learned potential and then loosely by DFT, which in a few left the potential's cell as it was.", "The states at the Fermi level are averaged over about 0.1 eV.", "A label such as Pr1 counts that element's sites, in the structure's order.", "The formation energy is relative to double hcp Pr, ferromagnetic bcc Fe and grey Sn.", "Our list of phases has no other structure of this formula, so none was compared.", "Pr is calculated as trivalent, with its 4f electrons held in the core, so their moment and levels are left out. Its PAW file is pslibrary's, regenerated with an added f projector that was set by agreement with VASP.", "It has no run with spin–orbit coupling, since our DFT code can't add it with our PAW files that hold 4f electrons in the core, and we run VASP with it for magnetic cells of at most 48 atoms, where this one has 80.", "r²SCAN can give a metal moments that are too large, or that the real one lacks, and can choose the wrong order."], "structure": {"cell": {"a": 8.152, "c": 23.843}, "sites": [["Pr", "8f", 0, 0, 0.1057], ["Pr", "16l", 0.1638, 0.6638, 0.1867], ["Fe", "4d", 0, 0.5, 0], ["Fe", "16k", 0.0672, 0.2091, 0], ["Fe", "16l", 0.1118, 0.6118, 0.4086], ["Fe", "16l", 0.1783, 0.6783, 0.0572], ["Sn", "4a", 0, 0, 0.25]], "relaxed_in": "r²SCAN", "before_relaxation": {"source": "a calculated one from the Materials Project", "space_group": "I4/mcm", "cell": {"a": 8.076, "c": 23.742}, "sites": [["Pr", "8f", 0, 0, 0.1044], ["Pr", "16l", 0.1634, 0.6634, 0.185], ["Fe", "4d", 0, 0.5, 0], ["Fe", "16k", 0.0667, 0.2102, 0], ["Fe", "16l", 0.1126, 0.6126, 0.4077], ["Fe", "16l", 0.1786, 0.6786, 0.0578], ["Sn", "4a", 0, 0, 0.25]]}}, "values": {"formation_energy_eV_per_atom": -0.083, "energy_above_hull_meV_per_atom": 25, "band_gap_eV": 0.0, "states_at_fermi_level_per_eV_per_atom": 0.74, "unenhanced_sommerfeld_coefficient_mJ_per_K2_per_mol_of_atoms": 1.74, "density_g_per_cm3": 7.09, "volume_Å3_per_atom": 19.8, "magnetic_order_without_4f_moments": "antiferromagnetic", "kind_of_order_is_decided_in_this_method": true, "net_moment_without_4f_moments_μB_per_formula_unit": 0.0, "dimensions_of_bonding": 3, "is_polar": false, "nearest_neighbours_Å": {"Fe–Fe": 2.43, "Pr–Fe": 3.09, "Pr–Sn": 3.4}, "neighbours": {"Pr1": "12 Fe (4 at 3.09, 4 at 3.21 and 4 at 3.31 Å), 1 Sn at 3.44 Å and 4 Pr at 3.61 Å", "Pr2": "4 Fe (1 at 3.09, 2 at 3.22 and 1 at 3.44 Å), 2 Sn at 3.40 Å and 4 Pr (3 at 3.61 and 1 at 3.78 Å)", "Fe1": "12 Fe (4 at 2.43, 4 at 2.47 and 4 at 2.53 Å) [icosahedron]", "Fe2": "10 Fe at 2.43 to 2.65 Å and 2 Pr at 3.09 Å [distorted icosahedron]", "Fe3": "7 Fe at 2.53 to 2.65 Å and 5 Pr (2 at 3.22, 2 at 3.31 and 1 at 3.44 Å) [icosahedron]", "Fe4": "9 Fe at 2.47 to 2.73 Å and 3 Pr (1 at 3.09 and 2 at 3.21 Å) [icosahedron]", "Sn": "10 Pr (8 at 3.40 and 2 at 3.44 Å)"}, "lowest_mixture_of_other_formulas": [{"formula": "Fe", "share_of_atoms": 0.65}, {"formula": "Pr", "share_of_atoms": 0.217}, {"formula": "Pr5Sn3", "space_group": "I4/mcm", "share_of_atoms": 0.133, "formation_energy_eV_per_atom": -0.809, "structure_is_from": "the Materials Project"}], "energy_above_that_mixture_meV_per_atom": 25}, "notes_on_the_results": {"notes": ["The relaxed crystal is itself among the listed phases, one from the Materials Project, and the Materials Project or the COD lists a sample in its space group.", "Holding 4f in the core leaves false steps in formation energy from one lanthanide to the next. The energy above the hull mostly cancels these steps. r²SCAN puts the magnetic metals Cr, Fe and Co too low in energy beside many of their compounds, so one that has been made can seem unstable, most of all where that element is among its competing phases. In our tests, the formation energies of CoSb, Co₂P, Zr₂Co, HfCo₂, FeGe, FeSi and Cr₃Si lay about 0.1 to 0.2 eV per atom above measured ones, but those of Pt's alloys with Cr or Fe (CrPt₃, FePt, FePt₃ and Fe₃Pt) lay about as far below. r²SCAN puts grey tin, the reference for Sn, about 0.1 eV per atom too far below white tin, the metal (against the real difference in Mehl et al., arXiv:2010.07168). So a metal's formation energy can be about 0.1 eV too high for each Sn atom, as our fit to measured intermetallics also finds, with a wide scatter. That changes its energy above the hull only where elemental Sn is a competing phase. A frozen 4f shell overstates the lanthanides' contraction."]}, "run_times": {"relaxation_and_ground_state": ["The learned potential PET-OMat, first guess at the structure, which DFT may not use (40 atoms): 8 s on 4 vCPUs (Intel Xeon).", "Our DFT code, r²SCAN single point, 3 runs (spin-polarised): from 64 s (40 atoms, 16 k-points) to 10 min (80 atoms, 32 k-points, light settings) on 16 vCPUs (Intel Xeon), summing to 15 min.", "Our DFT code, r²SCAN relaxation, 3 runs (spin-polarised): from 89 s (40 atoms, 75 k-points, 5 steps) to 6.3 min (80 atoms, 64 k-points, 5 steps) on 16 vCPUs (Intel Xeon), summing to 10 min.", "Our DFT code, r²SCAN single point, 36 runs: from 18 s (40 atoms, 75 k-points, light settings) to 3.4 min (80 atoms, 64 k-points, spin-polarised) on 16 vCPUs, summing to 45 min.", "Our DFT code, r²SCAN single point with band energies (80 atoms, 64 k-points, bands at 24 k-points, spin-polarised): 5.5 min on 16 vCPUs (Intel Xeon).", "Together these used 20 vCPU-hours."]}}